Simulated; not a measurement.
{"fragment": "Rh(acac)3", "formula": "RhC15H21O6", "covered_by": "CO*, 9 in the cell, or 5.7 a nm²", "abbreviations": {"acac": "acetylacetonate, C5H7O2"}, "face": "Rh(111)", "about": "Part of a network of reactions for the thermal atomic layer deposition of Rh on itself. The slab was cut from the crystal at rev-vdW-DF2's lattice (a = 3.811 Å), and is 6.6 Å thick, with its lowest 50% of atoms held. In rev-vdW-DF2's tests of this slab with Cl, CO and an adatom, a finer k-mesh than the energies' moved an energy of adsorption by up to 0.01 eV (0.6%), a wider cell (where the site was the same) by 0.04 eV (2.1%), and more held layers by 0.06 eV (3.0%), where the percentages are of those energies' mean size. The clean slab has no moment in rev-vdW-DF2, but r²SCAN+rVV10 has a magnetic state that is 3 meV an atom lower, which isn't used.", "method": "Plane-wave PAW DFT in our DFT code. rev-vdW-DF2 made the structures and vibrations, from starts that learned potentials proposed, and r²SCAN+rVV10, optB88-vdW and RPBE are single points on those structures. optB88-vdW is close kin to rev-vdW-DF2, so their agreement shows little. RPBE has no dispersion, so it binds large fragments too weakly, to the slab and to each other. A star marks what is adsorbed. Energies are electronic, with no zero-point energy unless they say so. PET-MAD ran with D3 dispersion. The slab is Rh100, with its lowest 50 atoms held, in a cell of 1.57 nm² by 32.5 Å, with a dipole correction. Its k-mesh is 2×2 shifted for structures and 3×3 for energies, which are extrapolated from a Gaussian smearing of 0.2 eV. Each energy had a search for lower electronic states. rev-vdW-DF2's also tested for a magnet, and the other methods have spin only where it found one. In a bond or a structure the slab's atoms are marked (s) and the layer's (l), and z is from the slab's highest atom under the layer alone. Atoms count as bonded within 1.22 times the sum of their covalent radii plus 0.1 Å, and hollows of different stacking aren't told apart. Wavenumbers are with the slab held still, so by the reduced mass the stretch of a bond to one of its atoms is too low, by up to about half where that atom is much the lighter. The layer is held still too, so the stretch of a heavy atom's bond to one of its light atoms can be several times too low. The layer's copies are spectators, and whatever the equation names is added to them. Every structure has that same count, which stay whole on the slab but are arranged anew, and its energy is taken against the layer alone, as its own search arranged it, which needn't be the lowest way. What is added can squeeze the spectators into the rest of a small cell, which can cost more than on a wide face at this coverage. Only a metal atom that is added, bare or in a complex, may bond to spectators, and not if one of its ligands is their like. Any other bond to one counts as another species, and so as another step. Whether such a layer would form, or last at a process's temperature, isn't tested here.", "the_layer_alone_in_rev-vdW-DF2": {"copies_by_their_bonds": {"C to 3 Rh": 9}}, "known_errors": ["Against 9 binding energies of H, O and small molecules on Ru, Rh and Ir, derived from measurements, the mean absolute error was 0.33 eV (29% of the mean size) in rev-vdW-DF2, 0.49 (43%) in r²SCAN+rVV10, 0.33 (29%) in optB88-vdW and 0.29 (25%) in RPBE. In rev-vdW-DF2, all of them were too strong. RPBE's error is mostly that of NH₃ and two alkanes, which it binds too weakly or not at all. In rev-vdW-DF2, 7 differences between them of over 0.2 eV (0.61 on average) were 25% off, and 100% had the right sign. So rev-vdW-DF2 missed our pass mark (0.2 eV and 25%, with differences under 50% off and 85% right in sign). Trends between faces are barely tested. No measured case had a halogen, a precursor or a large ligand, or was on Mo or a compound.", "In all 26 whole reactions that were checked against tabulated enthalpies (of metal halides, carbonyls and RuO₄), all four methods put the way from the gaseous precursor to the film too far uphill, by a mean 1.6 to 1.9 eV a molecule (47% to 57% of the mean size). Their spread doesn't show this error, and how it's shared among the steps is unknown.", "That check is of clean faces. Among spectators only two values were checked, water's binding among O on Ru and CO's barrier to burning among O on Rh (with 0.44 of a layer, against the measured 0.5), and the mean absolute error was 0.18 eV (20% of the mean size) in rev-vdW-DF2, 0.33 (37%) in r²SCAN+rVV10, 0.18 (21%) in optB88-vdW and 0.27 (30%) in RPBE. These are too few for a pass.", "A lower arrangement may exist. A fragment that is no step's reactant has seldom had such a start.", "Of 161 random states and tops on covered faces, a search twice as long from another seed found one lower by over 0.1 eV for 29 (18%), by 1.12 eV at most, and only a higher one for 25. It found one for 1 of the 2 that had none.", "In 14 random cases with no spin in the narrower cells, VASP's r²SCAN+rVV10 gave the saddles' heights over their two ends within 0.008 eV of this program's on average (1.0% of their mean size), and 0.04 eV at worst."], "search": "The learned potential PET-MAD relaxed 56 starts, and then 32 changes to the lowest. The starts brought the free molecule down onto the layer or into a hole in it, or took its poses from the clean face, so a lower form may lie behind a barrier. Another learned potential relaxed the lowest again. DFT relaxed 5 of the proposed structures.", "reaction": "Rh(acac)3(g) → Rh(acac)3*", "its_energy_eV": {"covered": {"rev-vdW-DF2": -2.45, "r²SCAN+rVV10": -3.46, "optB88-vdW": -2.7, "RPBE": 2.77, "range": "6.23 eV, 219% of their mean size (1.01 eV without RPBE)", "signs": "differ, but only by RPBE's"}, "clean": {"rev-vdW-DF2": -2.44, "r²SCAN+rVV10": -3.27, "optB88-vdW": -2.52, "RPBE": 1.55}}, "rise_from_the_clean_face_eV": {"rev-vdW-DF2": -0.01, "r²SCAN+rVV10": -0.19, "optB88-vdW": -0.18, "RPBE": 1.22, "range": "1.41 eV, 352% of their mean size (0.18 eV without RPBE)", "signs": "differ, but only by RPBE's"}, "in_rev-vdW-DF2": {"bonded": "C to 1 Rh (×5); O to 1 Rh (×3)", "bonded_on_the_clean_face": "C to 1 Rh (×5); O to 1 Rh (×3)", "bonds_to_the_slab_Å": {"C8–Rh(s)": [2.2], "C10–Rh(s)": [2.19], "O15–Rh(s)": [2.02], "C34–Rh(s)": [2.17], "O35–Rh(s)": [2.06], "C36–Rh(s)": [2.18], "C38–Rh(s)": [2.21], "O43–Rh(s)": [2.15]}, "own_bonds_Å": {"C2–C6": 1.5, "Rh1–O7": 2.01, "C6–O7": 1.27, "C6–C8": 1.47, "C8–C10": 1.5, "C10–C11": 1.51, "Rh1–O15": 2.08, "C10–O15": 1.4, "C16–C20": 1.51, "Rh1–O21": 2.0, "C20–O21": 1.29, "C20–C22": 1.4, "C22–C24": 1.41, "C24–C25": 1.5, "Rh1–O29": 1.99, "C24–O29": 1.28, "C30–C34": 1.51, "Rh1–O35": 2.05, "C34–O35": 1.4, "C34–C36": 1.48, "C36–C38": 1.44, "C38–C39": 1.51, "Rh1–O43": 2.07, "C38–O43": 1.38}, "bader_charge_e": -0.23, "bader_charges_e": {"Rh1": 1.38, "C2": 0.02, "C6": 0.79, "O7": -1.04, "C8": -0.13, "C10": 0.42, "C11": 0.02, "O15": -0.95, "C16": 0.02, "C20": 0.7, "O21": -1.04, "C22": -0.04, "C24": 0.75, "C25": 0.02, "O29": -1.02, "C30": 0.02, "C34": 0.42, "O35": -0.96, "C36": -0.07, "C38": 0.48, "C39": 0.02, "O43": -0.98}, "work_function_eV": {"the_layer_alone": 6.86, "with_it": 4.88}, "wavenumbers_cm-1": "37 54 61 73 95 96 99 107 113 123 128 156 169 186 192 198 199 206 213 223 227 238 249 251 255 260 262 268 271 299 314 327 333 374 386 394 425 430 434 458 462 478 509 543 550 558 589 606 630 640 649 654 681 691 775 803 805 817 832 897 920 922 930 941 948 974 980 988 989 1001 1002 1004 1014 1015 1021 1043 1068 1140 1147 1170 1177 1185 1227 1257 1294 1341 1343 1345 1346 1347 1350 1377 1382 1391 1400 1410 1411 1412 1414 1416 1419 1420 1426 1426 1448 1483 1503 1539 2810 2903 2907 2928 2933 2942 2953 2958 3008 3009 3022 3022 3028 3042 3058 3058 3059 3076 3091 3095 3117", "to_the_nearest_spectators_Å": ["H31–O(l) 2.33", "H13–O(l) 2.36", "H12–O(l) 2.43"], "structure_Å": "Rh1 0.00 0.00 3.00; C2 -3.73 1.79 3.93; H3 -4.45 2.30 3.28; H4 -3.53 2.43 4.80; H5 -4.15 0.84 4.30; C6 -2.42 1.55 3.24; O7 -1.60 0.83 3.88; C8 -2.09 2.31 2.03; H9 -2.76 3.19 2.06; C10 -0.67 2.77 1.94; C11 -0.23 3.77 2.99; H12 0.78 4.13 2.82; H13 -0.93 4.62 3.04; H14 -0.23 3.24 3.96; O15 0.23 1.70 1.83; C16 0.37 -2.83 6.17; H17 1.06 -2.92 7.01; H18 0.45 -3.72 5.53; H19 -0.67 -2.80 6.54; C20 0.63 -1.59 5.35; O21 -0.14 -1.49 4.32; C22 1.63 -0.70 5.73; H23 2.21 -0.96 6.61; C24 1.94 0.52 5.10; C25 3.05 1.39 5.63; H26 2.78 2.45 5.52; H27 3.29 1.15 6.67; H28 3.94 1.22 5.00; O29 1.35 1.00 4.07; C30 -2.59 -2.70 2.95; H31 -2.76 -3.78 3.03; H32 -2.29 -2.31 3.94; H33 -3.53 -2.21 2.65; C34 -1.49 -2.36 1.97; O35 -1.35 -0.97 1.81; C36 -0.20 -3.08 2.05; H37 -0.27 -4.09 2.48; C38 1.13 -2.52 2.05; C39 2.26 -3.28 2.68; H40 2.09 -4.36 2.72; H41 3.23 -3.08 2.16; H42 2.41 -2.89 3.71; O43 1.40 -1.17 2.01; Rh(s) -2.25 1.55 -0.02; Rh(s) -0.79 3.77 0.00; Rh(s) 0.53 1.51 -0.16; Rh(s) -2.13 -3.05 0.01; Rh(s) -0.86 -0.76 -0.18; Rh(s) 0.57 -3.16 0.01; Rh(s) 1.83 -0.82 -0.07; O(l) -1.93 -5.91 2.60; O(l) -1.14 6.91 2.54; O(l) 2.99 3.15 2.60"}, "run_times": ["a search for a fragment's layers with the learned potential PET-MAD (162 atoms): 3,281 s on 16 vCPUs (AMD EPYC).", "anneals by molecular dynamics, and relaxations with a learned potential, and not DFT (118 atoms): 119 s on one shared H100.", "relaxations with a learned potential, and not DFT, 2 runs (118 to 161 atoms): 2 to 4 s each on one shared H100.", "rev-vdW-DF2 relaxation of a slab in our DFT code, 9 runs (118 to 161 atoms): 148 to 3,446 s each on 16 vCPUs (AMD EPYC, Intel Xeon).", "rev-vdW-DF2 single point on a slab in our DFT code, with a search for lower electronic states, 2 runs (118 atoms): 85 to 885 s each on 16 vCPUs (AMD EPYC).", "a search for a fragment's poses with the learned potential PET-MAD (143 atoms): 920 s on 16 vCPUs (AMD EPYC).", "a search for a fragment's poses among spectators with the learned potential PET-MAD (161 atoms): 1,715 s on 16 vCPUs (Intel Xeon).", "a run of our DFT code that needed more memory, 2 runs (118 to 161 atoms): 287 to 1,188 s each on 16 vCPUs (Intel Xeon).", "rev-vdW-DF2 single point on a slab in our DFT code, with a search for lower electronic states, 2 runs (118 to 161 atoms): 714 to 813 s each on 32 vCPUs (AMD EPYC).", "r²SCAN+rVV10 single point on a slab in our DFT code, with a search for lower electronic states, 2 runs (118 to 161 atoms): 660 to 795 s each on 16 vCPUs (AMD EPYC).", "optB88-vdW single point on a slab in our DFT code, with a search for lower electronic states, 2 runs (118 to 161 atoms): 139 to 182 s each on 16 vCPUs (AMD EPYC, Intel Xeon).", "RPBE single point on a slab in our DFT code, with a search for lower electronic states, 2 runs (118 to 161 atoms): 235 to 240 s each on 16 vCPUs (Intel Xeon).", "rev-vdW-DF2 force constants of an adsorbate by finite differences in our DFT code, 8 runs (161 atoms): 1,450 to 7,487 s each on 16 vCPUs (AMD EPYC, Intel Xeon)."]}